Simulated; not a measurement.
{"formula": "LaNbO4", "space_group": "C2/c", "property": "lattice thermal conductivity", "of": {"temperature_K": 600}, "method": {"name": "the phonons' Boltzmann equation with three-phonon, four-phonon and isotope scattering, and wave-like tunnelling between branches, on forces from r²SCAN", "program": "The DFT code, phono3py 4.13 and FourPhonon 1.3, with our own scripts for the force constants", "known_error": "In our test of r²SCAN near 300 K on 7 crystals with such strongly damped phonons, it was typically a factor of 1.4 from the measured value, and mostly too low."}, "notes": ["The conductivity is a mean over directions, for the perfect lattice as it is at 0 K, whether or not that survives to this temperature.", "The force constants were fitted to the forces in 118 randomly displaced supercells, with Born charges found by perturbation theory with r²SCAN.", "The strongest bonds set the cubic forces' share, which says little of a loosely held atom.", "The carriers' medians are weighted by the heat that each mode carries, and that of the free path needn't be the product of the other two. These medians follow whichever modes still carry the heat, so more scattering can raise them.", "Branches are counted from the lowest at each wavevector.", "The phonons' mesh has 770 wavevectors, and a listed mode's share of the heat is that of all its equivalent wavevectors together. The modes nearest Γ also stand for the longer waves that the mesh misses, so their shares, and those of the lowest frequencies, depend on the mesh. The four-phonon rates are sampled at random, so the lifetime and share of a mode that is scattered mostly that way can be far off.", "Tunnelling between branches is in the conductivity, and is left out of the shares of the heat and of the medians. Tunnelling isn't calculated again for any figure in grains, with one isotope or without four-phonon scattering.", "The grains' walls are taken to scatter every phonon.", "Wavevectors q are in the reciprocal axes of the conventional cell.", "The remaining notes are on the crystal's structure and ground state.", "In a wide-gap oxide of Ti, V, Nb, Ta, Mo or W, the gap in r²SCAN is typically 0 to 15% below the measured edge of absorption, by our tests."], "caution": "Some of these results are doubtful; see the notes after them.", "structure": {"cell": {"a": 7.4, "b": 11.562, "c": 5.24, "beta": 131.51}, "sites": [["La", "4e", 0, 0.1287, 0.25], ["Nb", "4e", 0, 0.6069, 0.25], ["O", "8f", 0.1496, 0.2949, 0.6601], ["O", "8f", 0.2385, 0.4665, 0.1791]], "relaxed_in": "r²SCAN", "starting_structure": "a measured one from the Crystallography Open Database"}, "values": {"conductivity_W_per_m_K": 1.7, "conductivity_by_axis_W_per_m_K": {"a": 1.8, "b": 1.5, "c": 2.0}, "principal_conductivities_W_per_m_K": [1.5, 1.7, 2.0], "isotopically_pure_conductivity_W_per_m_K": 1.7, "conductivity_in_100_nm_grains_W_per_m_K": 1.6, "lattice_thermal_diffusivity_mm2_per_s": 0.63, "isochoric_heat_capacity_MJ_per_m3_K": 2.75, "heat_carriers": {"median_free_path_nm": 1.8, "median_speed_km_per_s": 2.8, "median_lifetime_ps": 0.86, "percent_of_heat_capacity_that_carries_half_the_heat": 2.3}, "frequency_below_which_heat_is_carried_cm-1": {"50%": 76, "90%": 414}, "percent_of_heat_by_frequency_cm-1": {"0 to 100": 57, "100 to 200": 18, "200 to 300": 6, "300 to 400": 8, "400 to 500": 3, "500 to 600": 0, "600 to 700": 4, "over 700": 4}, "percent_of_heat_by_branch": {"1": 13, "2": 25, "3": 19, "4": 3, "5": 2, "6": 3, "7 to 36": 35}, "modes_that_carry_the_most_heat": [{"branch": 3, "at": "q = (0, 0, 1/11)", "equivalent_wavevectors": 2, "frequency_cm-1": 49, "speed_km_per_s": 6.1, "lifetime_ps": 6.4, "percent_of_heat": 2.9}, {"branch": 2, "at": "q = (1/7, 0, −1/11)", "equivalent_wavevectors": 2, "frequency_cm-1": 24, "speed_km_per_s": 4.5, "lifetime_ps": 12, "percent_of_heat": 2.6}, {"branch": 3, "at": "q = (1/7, 0, 0)", "equivalent_wavevectors": 2, "frequency_cm-1": 53, "speed_km_per_s": 6.0, "lifetime_ps": 5.2, "percent_of_heat": 2.2}, {"branch": 3, "at": "q = (0, 1/5, 0)", "equivalent_wavevectors": 2, "frequency_cm-1": 31, "speed_km_per_s": 5.2, "lifetime_ps": 8.8, "percent_of_heat": 2.1}, {"branch": 3, "at": "q = (0, 1/5, 1/11)", "equivalent_wavevectors": 4, "frequency_cm-1": 56, "speed_km_per_s": 5.6, "lifetime_ps": 3.4, "percent_of_heat": 2.0}, {"branch": 2, "at": "q = (1/7, 1/5, −1/11)", "equivalent_wavevectors": 4, "frequency_cm-1": 31, "speed_km_per_s": 3.4, "lifetime_ps": 9.2, "percent_of_heat": 1.9}, {"branch": 3, "at": "q = (1/7, 1/5, 0)", "equivalent_wavevectors": 4, "frequency_cm-1": 60, "speed_km_per_s": 5.5, "lifetime_ps": 3.3, "percent_of_heat": 1.9}, {"branch": 2, "at": "q = (0, 1/5, 0)", "equivalent_wavevectors": 2, "frequency_cm-1": 17, "speed_km_per_s": 2.9, "lifetime_ps": 25, "percent_of_heat": 1.9}], "heat_capacity_weighted_anharmonic_linewidth_percent_of_frequency": 7.5, "cubic_forces_at_classical_thermal_displacements_percent_of_harmonic": 21, "four_phonon_percent_of_heat_carrying_phonons_scattering": 27, "tunnelling_percent_of_conductivity": 37}, "ground_state": {"method": "r²SCAN", "program": "dft", "energy_above_hull_meV_per_atom": 0, "magnetic_order": "none"}, "notes_on_the_results": {"notes": ["The direction of the lowest principal value lies along b.", "The conductivity would be 28% higher without four-phonon scattering, and 1% lower in the relaxation-time approximation.", "Our own correction for the longest sound waves, which phono3py's mesh samples poorly, gives 7% of the conductivity.", "At 600 K its phonons are strongly damped. Heat then also shifts their frequencies, which is left out, and can change the value by a third or more.", "A separate calculation of its harmonic spectrum, by frozen waves, found no imaginary mode at its own wavevectors."]}, "run_times": {"this_property": ["Drawing of randomly displaced supercells: 2 s on 4 vCPUs (Intel Xeon).", "r²SCAN single point, 96 runs: from 9 s (36 atoms, 4 k-points) to 43 s (60 atoms, 4 k-points) on 4 vCPUs, summing to 36 min.", "r²SCAN single point, 26 runs: from 10 s (36 atoms, 18 k-points) to 26 s (60 atoms, 12 k-points) on 16 vCPUs, summing to 6.5 min.", "r²SCAN DFPT permittivity and Born charges with their ground state (12 atoms, 60 k-points, 96-point k-mesh for the field's response in a reduced basis): 71 s on 16 vCPUs (AMD EPYC).", "phono3py and FourPhonon, phonon Boltzmann transport with three-phonon scattering and randomly sampled four-phonon processes, after a fit of force constants to given forces (12 atoms, 770 three-phonon q-points): 5.6 min on 16 vCPUs (AMD EPYC).", "Together these used 6.0 vCPU-hours."]}}